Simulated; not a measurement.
{"material": "amorphous Si₈₀La₂₀ oxynitride with 53% N", "family": "silicate glasses and oxynitrides", "design": {"base": "Si", "second": "La", "second_percent": 20, "third": null, "third_percent": 0, "fourth": null, "fourth_percent": 0, "nitrogen": 53}, "nominal_atomic_percent": {"La": 7.99, "N": 31.82, "O": 28.21, "Si": 31.97}, "method": "One cell of this glass, which learned potentials quenched from the melt and DFT then relaxed. One cell's values scatter about the glass's. Springs kept the hot anions from pairing. So fast a quench leaves more disorder than a real glass has, and the composition may really crystallise or unmix. VASP then calculated the cells in r²SCAN+rVV10 at one k-point, without spin. A cell counts as relaxed if no force is over 0.15 eV/Å. A learned potential proposes how the ions follow a strain or a field, and directions in which it slides are pinned. That can leave one cell's modulus a fifth too high. The moduli are Voigt's averages, an upper bound. Neighbours are counted within 1.32 times the cation's usual distance to its three nearest anions, and their means are over the cations. The mean bond length averages each kind of bond's median. The formation energy is from the elements' crystals and molecules, whose runs had their own cutoff and k-meshes, with no correction. The electrons' responses are plain r²SCAN's. The spectrum is of independent electrons on a finer mesh, with the empty bands raised by HSE06's shift. Tauc's line is fitted where α is 30,000 to 200,000 per cm, and no gap is given where it ends well below the cells' lowest transitions. The index is at 633 nm, from ε∞ in a finite field, with that spectrum's dispersion.", "check_against_measurements": {"summary": "Against measurements on dense films and bulk glasses of oxides and oxynitrides, this method's mean error, and its root-mean-square error in a change, were: density 1% low and 5% (45 cases); Young's modulus 18% low and 21% (29 cases); index 1% high and 3% (34 cases); dielectric constant κ 3% low and 37% (76 cases); Tauc gap 13% low and 23% (31 cases, and 1 with no value). Over amorphous materials of all sorts, they were 1% high and 2% for 50 bond lengths, and 1% high and 13% for 53 coordination numbers. No formation energy or thermal conductivity was compared.", "properties": {"density": {"bar": "met", "least_change_taken_as_resolved": "12%"}, "Young's modulus": {"bar": "missed, with an error in a change of 21% (23% among films), against a bar of 11% and 64% for predicting no change", "least_change_taken_as_resolved": "26%"}, "refractive index": {"bar": "missed, with an error in a change of 4.1% among films, against a bar of 3.5% and 19% for predicting no change", "least_change_taken_as_resolved": "7%"}, "dielectric constant κ": {"bar": "missed, with an error in a change of 37% (45% among films), against a bar of 15% and 90% for predicting no change", "least_change_taken_as_resolved": "45%"}, "Tauc gap": {"bar": "missed, with an error in a change of 23%, against a bar of 9% and 39% for predicting no change", "least_change_taken_as_resolved": "26%"}, "mean bond length": {"bar": "missed, with an error in a change of 2.7% among films, against a bar of 2% and 22% for predicting no change", "least_change_taken_as_resolved": "4%"}, "mean coordination number": {"bar": "missed, with an error in a change of 13% (15% among films), against a bar of 10% and 69% for predicting no change", "least_change_taken_as_resolved": "17%"}}}, "atoms_in_the_cell": {"La": 8, "N": 32, "O": 28, "Si": 32}, "density_g_per_cm3": 3.678, "youngs_modulus_gpa": 95.658, "mean_coordination": 4.525, "mean_bond_length_angstrom": 1.961, "formation_energy_ev_per_atom": -2.067, "static_dielectric_constant": 11.475, "refractive_index": 1.897, "tauc_gap_ev": 4.488, "bulk_modulus_gpa": 85.773, "shear_modulus_gpa": 36.396, "electronic_dielectric_constant": 3.508, "hse06_gap_between_levels_at_gamma_ev": 4.367, "failures": [], "structure_from_the_learned_potential": {"cubic_cell_side_angstrom": 10.952, "positions_angstrom": {"La": [[9.413, 0.985, 0.77], [4.861, 5.839, 2.945], [9.144, 5.088, 1.85], [3.797, 4.806, 10.319], [1.754, 2.644, 2.331], [1.258, 8.562, 4.323], [5.023, 10.571, 9.911], [2.875, 0.711, 6.458]], "N": [[7.038, 1.525, 7.595], [7.145, 10.782, 5.357], [6.851, 3.972, 6.094], [5.468, 7.567, 6.517], [7.831, 5.88, 10.636], [0.228, 8.188, 10.778], [4.977, 1.368, 0.59], [0.935, 2.535, 8.055], [9.609, 1.301, 8.907], [10.185, 9.843, 1.885], [4.198, 7.956, 8.518], [4.957, 1.798, 5.872], [2.755, 0.832, 9.128], [0.399, 10.012, 8.86], [1.778, 8.274, 1.69], [1.07, 0.054, 0.43], [5.974, 0.604, 3.081], [3.167, 3.634, 8.346], [9.423, 7.749, 8.832], [9.116, 4.437, 4.367], [8.055, 8.291, 6.112], [6.886, 6.275, 4.407], [7.312, 2.685, 1.636], [5.079, 10.406, 7.312], [9.885, 10.114, 4.846], [1.897, 3.214, 10.75], [10.489, 2.993, 1.251], [8.789, 10.221, 7.596], [7.001, 8.041, 8.858], [0.493, 5.481, 0.771], [9.351, 2.942, 6.75], [1.354, 7.58, 8.262]], "O": [[5.776, 5.647, 8.789], [7.779, 9.655, 2.708], [7.401, 0.142, 9.984], [2.419, 6.22, 5.861], [10.302, 3.865, 9.597], [2.985, 9.218, 6.196], [5.908, 3.307, 3.791], [7.874, 3.992, 8.572], [2.508, 6.782, 10.441], [0.194, 0.543, 6.654], [9.301, 7.283, 2.516], [8.166, 1.989, 4.207], [10.686, 1.988, 4.488], [3.348, 1.23, 2.836], [4.201, 9.904, 1.656], [2.036, 3.563, 5.776], [8.251, 8.491, 0.406], [4.42, 7.278, 1.205], [4.753, 4.001, 1.384], [5.982, 8.77, 4.212], [4.382, 4.583, 5.352], [1.469, 0.034, 4.511], [0.786, 5.126, 7.445], [6.1, 3.629, 10.299], [0.115, 7.368, 5.892], [3.524, 7.895, 3.532], [2.613, 4.804, 3.485], [2.711, 9.354, 9.972]], "Si": [[2.232, 2.442, 9.258], [4.565, 0.56, 2.049], [1.781, 3.838, 7.39], [7.012, 4.833, 9.644], [8.919, 8.729, 1.941], [0.034, 8.331, 9.122], [10.935, 0.413, 5.002], [8.554, 9.929, 5.777], [7.705, 3.083, 7.248], [6.692, 10.19, 3.784], [4.37, 8.872, 6.941], [2.7, 7.893, 9.24], [8.157, 7.456, 10.111], [3.524, 8.393, 1.987], [7.69, 4.978, 4.975], [6.03, 0.614, 6.466], [10.246, 2.826, 8.314], [0.592, 9.467, 0.996], [5.68, 7.175, 8.19], [8.294, 8.463, 7.79], [1.109, 6.614, 6.858], [1.698, 10.683, 9.872], [6.641, 7.7, 5.285], [5.827, 2.84, 0.801], [6.894, 2.11, 3.166], [5.411, 3.308, 5.371], [10.369, 0.029, 7.968], [1.18, 6.987, 0.55], [0.319, 3.919, 0.031], [9.375, 2.864, 4.967], [2.789, 4.832, 5.069], [8.039, 0.604, 8.612]]}}, "structure_relaxed_by_dft": {"cubic_cell_side_angstrom": 10.948, "positions_angstrom": {"La": [[9.348, 0.992, 0.807], [4.847, 5.805, 2.973], [9.148, 5.094, 1.874], [3.801, 4.834, 10.326], [1.774, 2.534, 2.262], [1.269, 8.559, 4.321], [5.0, 10.58, 9.892], [2.862, 0.711, 6.464]], "N": [[7.027, 1.523, 7.605], [7.142, 10.785, 5.36], [6.844, 3.973, 6.103], [5.476, 7.561, 6.506], [7.837, 5.872, 10.64], [0.241, 8.207, 10.774], [4.971, 1.36, 0.598], [0.933, 2.535, 8.054], [9.592, 1.314, 8.915], [10.191, 9.846, 1.883], [4.196, 7.938, 8.505], [4.949, 1.799, 5.871], [2.77, 0.852, 9.131], [0.401, 10.035, 8.874], [1.794, 8.275, 1.687], [1.122, 0.068, 0.461], [5.98, 0.609, 3.084], [3.159, 3.662, 8.346], [9.427, 7.753, 8.827], [9.12, 4.434, 4.376], [8.051, 8.285, 6.112], [6.877, 6.258, 4.392], [7.302, 2.696, 1.639], [5.067, 10.401, 7.306], [9.867, 10.12, 4.832], [1.899, 3.222, 10.751], [10.474, 2.986, 1.24], [8.784, 10.216, 7.605], [6.998, 8.024, 8.855], [0.488, 5.489, 0.767], [9.345, 2.939, 6.752], [1.353, 7.601, 8.24]], "O": [[5.785, 5.637, 8.785], [7.776, 9.676, 2.676], [7.39, 0.129, 9.989], [2.398, 6.207, 5.845], [10.311, 3.883, 9.592], [2.98, 9.208, 6.187], [5.918, 3.323, 3.802], [7.887, 3.984, 8.58], [2.496, 6.787, 10.426], [0.18, 0.548, 6.654], [9.281, 7.291, 2.519], [8.178, 1.986, 4.195], [10.695, 1.991, 4.488], [3.358, 1.154, 2.868], [4.233, 9.87, 1.632], [2.018, 3.551, 5.774], [8.256, 8.494, 0.397], [4.409, 7.229, 1.2], [4.738, 3.993, 1.38], [6.002, 8.771, 4.201], [4.361, 4.578, 5.344], [1.465, 0.036, 4.522], [0.761, 5.132, 7.434], [6.091, 3.624, 10.294], [0.104, 7.374, 5.875], [3.537, 7.882, 3.534], [2.593, 4.775, 3.466], [2.722, 9.366, 9.948]], "Si": [[2.239, 2.462, 9.255], [4.582, 0.532, 2.047], [1.768, 3.847, 7.389], [7.013, 4.825, 9.644], [8.92, 8.739, 1.931], [0.038, 8.347, 9.118], [10.921, 0.415, 5.004], [8.549, 9.927, 5.778], [7.698, 3.077, 7.252], [6.706, 10.196, 3.781], [4.374, 8.862, 6.925], [2.698, 7.9, 9.224], [8.164, 7.447, 10.104], [3.537, 8.369, 1.983], [7.689, 4.971, 4.979], [6.023, 0.615, 6.463], [10.239, 2.836, 8.315], [0.612, 9.481, 1.006], [5.678, 7.165, 8.177], [8.289, 8.455, 7.788], [1.096, 6.619, 6.849], [1.712, 10.703, 9.877], [6.647, 7.687, 5.267], [5.816, 2.833, 0.801], [6.894, 2.114, 3.172], [5.404, 3.314, 5.383], [10.36, 0.045, 7.98], [1.175, 6.993, 0.552], [0.321, 3.927, 0.034], [9.379, 2.864, 4.973], [2.765, 4.814, 5.052], [8.029, 0.606, 8.619]]}}, "run_times": ["melt and quench on the learned potential PET-MAD-S 1.6 (with VASP's single points, to correct its pressure), 6 runs (100 to 103 atoms): 5,993 to 6,325 s each on 4 vCPUs (AMD EPYC).", "r²SCAN+rVV10 relaxation in VASP, 6 runs (100 to 103 atoms): 364 to 2,814 s each on 16 vCPUs (AMD EPYC).", "r²SCAN response to a field in VASP, 4 runs (100 to 103 atoms): 967 to 2,164 s each on 16 vCPUs (AMD EPYC, Intel Xeon).", "r²SCAN+rVV10 force constants in VASP, 4 runs (100 to 103 atoms): 738 to 832 s each on 16 vCPUs (AMD EPYC).", "r²SCAN+rVV10 elastic constants in VASP, 6 runs (100 to 103 atoms): 873 to 1,405 s each on 16 vCPUs (AMD EPYC).", "HSE06 levels in VASP, 4 runs (100 to 103 atoms): 152 to 293 s each on 16 vCPUs (AMD EPYC).", "r²SCAN optical spectrum in VASP, 4 runs (100 to 103 atoms): 638 to 772 s each on 16 vCPUs (AMD EPYC)."]}